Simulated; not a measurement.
{"formula": "Sc3N2", "space_group": "R-3m", "property": "electric field gradients and quadrupole couplings", "method": {"name": "r²SCAN", "program": "dft", "known_error": "In our tests on 74 crystals, none a known magnet or with a U, 83 quadrupole couplings lay typically 10% from the measured ones, but small ones can be far off, and in four salts with nearly degenerate d orbitals Fe's Mössbauer splittings were mostly 1.6 to 3 times too large."}, "notes": ["The gradients are for atoms at rest. Vzz is the tensor's principal value of largest size. A coupling is the size of eQVzz/h, for the isotope's tabulated quadrupole moment Q (Stone, IAEA, INDC(NDS)-0833, 2021). A site's number counts its element's sites in the structure's order.", "The gradients are those of the magnetic state, whose order, uneven filling of the orbitals or slight distortion can give a site a gradient or an asymmetry that the structure's symmetry forbids. Where it makes a site's atoms differ, the largest is given. An NQR line leaves out the hyperfine field of that order, which would split it."], "caution": "Some of these results are doubtful; see the notes after them.", "structure": {"cell": {"a": 3.208, "c": 23.96}, "sites": [["Sc", "3a", 0, 0, 0], ["Sc", "6c", 0, 0, 0.2292], ["N", "6c", 0, 0, 0.3891]], "relaxed_in": "r²SCAN", "starting_structure": "a calculated one, made by putting other elements into a structure from the Materials Project or the Crystallography Open Database and relaxing it with the learned potential PET-OMat"}, "values": {"sites": {"Sc1": {"Vzz_1e21_V_per_m2": -0.15, "asymmetry": 0.0, "Vzz_axis": "along c", "isotope": "45Sc", "quadrupole_coupling_size_MHz": 0.791, "highest_NQR_line_MHz": 0.17}, "Sc2": {"Vzz_1e21_V_per_m2": -0.2, "asymmetry": 0.0, "Vzz_axis": "along c", "isotope": "45Sc", "quadrupole_coupling_size_MHz": 1.04, "highest_NQR_line_MHz": 0.223}, "N": {"Vzz_1e21_V_per_m2": 0.41, "asymmetry": 0.0, "isotope": "14N", "quadrupole_coupling_size_MHz": 0.202, "highest_NQR_line_MHz": 0.152}}}, "ground_state": {"method": "r²SCAN", "program": "dft", "energy_above_hull_meV_per_atom": 24, "magnetic_order": "antiferromagnetic"}, "notes_on_the_results": {"notes": ["At N, a coarser mesh of k-points may change the gradient by up to a quarter, or by 0.04 × 10²¹ V/m² where it is small.", "The remaining notes are on the crystal's structure and ground state.", "Another structure of this formula, one from Alexandria in space group P-3m1, lies 11 meV per atom below the crystal.", "Only some starts reach its moments, and DFT often gives such a metal moments that the real one lacks, so this one's may not be real."]}, "run_times": {"this_property": ["r²SCAN single point with electric field gradients, 2 runs (5 atoms, spin-polarised): 29 s (3,200 k-points) and 59 s (6,272 k-points) on 16 vCPUs (AMD EPYC)."]}}